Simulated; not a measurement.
{"series": "Ions by the loss of I from IrOₙI2, in the gas", "what_changes": "the number of O ligands, n", "about": "These values are gathered from the members' own records, and the series may have further members that aren't given here. A pair of members is compared in the methods that have both. The methods disagree on it if two put it in opposite orders, each by more than any stated margin, and it's otherwise too close to tell if one is within that margin. Signs are counted likewise. A percentage is null where the mean size is within the margin. Agreement between methods doesn't show that they're right.", "quantities": [{"quantity": "the threshold at 0 K of dissociative attachment, with the electron on what is lost, in eV", "methods_and_checks": ["A threshold is the least energy that an electron has to bring for the parts at rest, with no barrier or resonance calculated, and a negative one means that the step gives out energy. Single points in PySCF, in a triple-zeta basis with diffuse functions (quadruple zeta for CCSD(T)), on ωB97X-D3(BJ) structures, with a shared spin–orbit shift and, unless the value is vertical, zero-point energy. A member may never have been made. Each ion has the lowest form that any start reached. Other isomers weren't searched for, and may lie lower. Thresholds of attachment aren't checked against measurements."], "members": [{"member": "e⁻ + IrI2 → IrI + I⁻", "ωB97M-V": -0.33, "PBE0-D3(BJ)": -0.08, "r²SCAN-D4": 0.03, "B2GP-PLYP-D3(BJ)": -0.11, "CCSD(T)": -0.17}, {"member": "e⁻ + IrOI2 → IrOI + I⁻", "note": "The methods disagree on the spin of IrOI: the triplet is lower in PBE0-D3(BJ), by up to 0.02 eV. The relaxed IrOI is taken as the singlet in every method. In ωB97M-V, IrOI is a mixture of spins (⟨S²⟩ is 0.40, against 0.00 for a pure singlet), and no energy is corrected for that.", "ωB97M-V": -0.8, "PBE0-D3(BJ)": -0.52, "r²SCAN-D4": -0.48, "B2GP-PLYP-D3(BJ)": -0.39, "CCSD(T)": -0.77}, {"member": "e⁻ + IrO2I2 → IrO2I + I⁻", "note": "In the reference determinant of B2GP-PLYP-D3(BJ), IrO2I2 is a mixture of spins (⟨S²⟩ is 1.01, against 0.75 for a pure doublet), which makes B2GP-PLYP-D3(BJ) less sure.", "ωB97M-V": -2.51, "PBE0-D3(BJ)": -2.23, "r²SCAN-D4": -2.14, "B2GP-PLYP-D3(BJ)": -2.63, "CCSD(T)": -2.61}], "agreement": {"margin": 0.05, "all methods": {"on_each_member's_sign": {"agree": 2, "disagree": 0, "too_close_to_tell": 1}, "on_each_pair's_order": {"agree": 3, "disagree": 0}}, "PBE0-D3(BJ) against ωB97M-V": {"on_each_member's_sign": {"agree": 3, "disagree": 0}, "on_each_pair's_order": {"agree": 3, "disagree": 0}, "mean_difference": 0.27, "mean_absolute_difference_as_percent_of_the_mean_size": 22.3, "mean_absolute_difference_in_changes_between_members_as_percent_of_their_mean_size": 1.4}, "r²SCAN-D4 against ωB97M-V": {"on_each_member's_sign": {"agree": 2, "disagree": 0, "too_close_to_tell": 1}, "on_each_pair's_order": {"agree": 3, "disagree": 0}, "mean_difference": 0.35, "mean_absolute_difference_as_percent_of_the_mean_size": 28.8, "mean_absolute_difference_in_changes_between_members_as_percent_of_their_mean_size": 2.3}, "B2GP-PLYP-D3(BJ) against ωB97M-V": {"on_each_member's_sign": {"agree": 3, "disagree": 0}, "on_each_pair's_order": {"agree": 3, "disagree": 0}, "mean_difference": 0.17, "mean_absolute_difference_as_percent_of_the_mean_size": 20.6, "mean_absolute_difference_in_changes_between_members_as_percent_of_their_mean_size": 24.3}, "CCSD(T) against ωB97M-V": {"on_each_member's_sign": {"agree": 3, "disagree": 0}, "on_each_pair's_order": {"agree": 3, "disagree": 0}, "mean_difference": 0.03, "mean_absolute_difference_as_percent_of_the_mean_size": 8.0, "mean_absolute_difference_in_changes_between_members_as_percent_of_their_mean_size": 11.9}}}, {"quantity": "the threshold at 0 K of dissociative ionisation, in eV", "methods_and_checks": ["A threshold is the least energy that an electron has to bring for the parts at rest, with no barrier or resonance calculated, and a negative one means that the step gives out energy. Single points in PySCF, in a triple-zeta basis with diffuse functions (quadruple zeta for CCSD(T)), on ωB97X-D3(BJ) structures, with a shared spin–orbit shift and, unless the value is vertical, zero-point energy. A member may never have been made. Each ion has the lowest form that any start reached. Other isomers weren't searched for, and may lie lower. The check that follows covers only the members that are marked as within it. On 16 measured thresholds of dissociative ionisation (of halomethanes, three hydrides and three carbonyls), ωB97M-V is off by a mean of 0.25 eV (2.1%), which passes the limit of 3% that was set beforehand, as do its trends."], "members": [{"member": "e⁻ + IrI2 → IrI⁺ + I + 2 e⁻", "note": "The spin–orbit shift, which is only rough for a transition metal's ions, is 0.31 eV for this value.", "ωB97M-V": 11.25, "PBE0-D3(BJ)": 11.4, "r²SCAN-D4": 11.5, "B2GP-PLYP-D3(BJ)": 11.31, "CCSD(T)": 11.25}, {"member": "e⁻ + IrOI2 → IrOI⁺ + I + 2 e⁻", "note": "The spin–orbit shift, which is only rough for a transition metal's ions, is 0.45 eV for this value. The quartet of IrOI⁺ lies too close to its doublet to be sure of its spin. Its own record has more doubts.", "ωB97M-V": 11.48, "PBE0-D3(BJ)": 11.61, "r²SCAN-D4": 11.58, "B2GP-PLYP-D3(BJ)": 11.81, "CCSD(T)": 11.5}, {"member": "e⁻ + IrO2I2 → IrO2I⁺ + I + 2 e⁻", "note": "In the reference determinant of B2GP-PLYP-D3(BJ), IrO2I2 is a mixture of spins (⟨S²⟩ is 1.01, against 0.75 for a pure doublet), which makes B2GP-PLYP-D3(BJ) less sure.", "ωB97M-V": 10.21, "PBE0-D3(BJ)": 10.37, "r²SCAN-D4": 10.28, "B2GP-PLYP-D3(BJ)": 9.82, "CCSD(T)": 9.97}], "agreement": {"margin": 0.05, "all methods": {"on_each_member's_sign": {"agree": 3, "disagree": 0}, "on_each_pair's_order": {"agree": 3, "disagree": 0}}, "PBE0-D3(BJ) against ωB97M-V": {"on_each_member's_sign": {"agree": 3, "disagree": 0}, "on_each_pair's_order": {"agree": 3, "disagree": 0}, "mean_difference": 0.147, "mean_absolute_difference_as_percent_of_the_mean_size": 1.3, "mean_absolute_difference_in_changes_between_members_as_percent_of_their_mean_size": 2.4}, "r²SCAN-D4 against ωB97M-V": {"on_each_member's_sign": {"agree": 3, "disagree": 0}, "on_each_pair's_order": {"agree": 3, "disagree": 0}, "mean_difference": 0.14, "mean_absolute_difference_as_percent_of_the_mean_size": 1.3, "mean_absolute_difference_in_changes_between_members_as_percent_of_their_mean_size": 14.2}, "B2GP-PLYP-D3(BJ) against ωB97M-V": {"on_each_member's_sign": {"agree": 3, "disagree": 0}, "on_each_pair's_order": {"agree": 3, "disagree": 0}, "mean_difference": 0.0, "mean_absolute_difference_as_percent_of_the_mean_size": 2.4, "mean_absolute_difference_in_changes_between_members_as_percent_of_their_mean_size": 56.7}, "CCSD(T) against ωB97M-V": {"on_each_member's_sign": {"agree": 3, "disagree": 0}, "on_each_pair's_order": {"agree": 3, "disagree": 0}, "mean_difference": -0.0733, "mean_absolute_difference_as_percent_of_the_mean_size": 0.8, "mean_absolute_difference_in_changes_between_members_as_percent_of_their_mean_size": 20.5}}}, {"quantity": "the threshold at 0 K of dissociative attachment, with the electron on what remains, in eV", "methods_and_checks": ["A threshold is the least energy that an electron has to bring for the parts at rest, with no barrier or resonance calculated, and a negative one means that the step gives out energy. Single points in PySCF, in a triple-zeta basis with diffuse functions (quadruple zeta for CCSD(T)), on ωB97X-D3(BJ) structures, with a shared spin–orbit shift and, unless the value is vertical, zero-point energy. A member may never have been made. Each ion has the lowest form that any start reached. Other isomers weren't searched for, and may lie lower. Thresholds of attachment aren't checked against measurements."], "members": [{"member": "e⁻ + IrI2 → IrI⁻ + I", "note": "The spin–orbit shift, which is only rough for a transition metal's ions, is 0.35 eV for this value. The doublet of IrI⁻ lies too close to its quartet to be sure of its spin.", "ωB97M-V": 0.73, "PBE0-D3(BJ)": 0.95, "r²SCAN-D4": 1.0, "B2GP-PLYP-D3(BJ)": 0.87, "CCSD(T)": 0.74}, {"member": "e⁻ + IrOI2 → IrOI⁻ + I", "note": "The methods disagree on the spin of IrOI⁻: the quartet is lower in ωB97M-V, by up to 0.02 eV. The relaxed IrOI⁻ is taken as the doublet in every method. The spin–orbit shift, which is only rough for a transition metal's ions, is 0.45 eV for this value. Its own record has more doubts.", "ωB97M-V": -0.65, "PBE0-D3(BJ)": -0.24, "r²SCAN-D4": -0.12, "B2GP-PLYP-D3(BJ)": -0.1, "CCSD(T)": -0.53}, {"member": "e⁻ + IrO2I2 → IrO2I⁻ + I", "note": "In the reference determinant of B2GP-PLYP-D3(BJ), IrO2I2 is a mixture of spins (⟨S²⟩ is 1.01, against 0.75 for a pure doublet), which makes B2GP-PLYP-D3(BJ) less sure.", "ωB97M-V": -2.28, "PBE0-D3(BJ)": -1.85, "r²SCAN-D4": -1.61, "B2GP-PLYP-D3(BJ)": -2.0, "CCSD(T)": -2.09}], "agreement": {"margin": 0.05, "all methods": {"on_each_member's_sign": {"agree": 3, "disagree": 0}, "on_each_pair's_order": {"agree": 3, "disagree": 0}}, "PBE0-D3(BJ) against ωB97M-V": {"on_each_member's_sign": {"agree": 3, "disagree": 0}, "on_each_pair's_order": {"agree": 3, "disagree": 0}, "mean_difference": 0.353, "mean_absolute_difference_as_percent_of_the_mean_size": 29.0, "mean_absolute_difference_in_changes_between_members_as_percent_of_their_mean_size": 7.0}, "r²SCAN-D4 against ωB97M-V": {"on_each_member's_sign": {"agree": 3, "disagree": 0}, "on_each_pair's_order": {"agree": 3, "disagree": 0}, "mean_difference": 0.49, "mean_absolute_difference_as_percent_of_the_mean_size": 40.2, "mean_absolute_difference_in_changes_between_members_as_percent_of_their_mean_size": 13.3}, "B2GP-PLYP-D3(BJ) against ωB97M-V": {"on_each_member's_sign": {"agree": 3, "disagree": 0}, "on_each_pair's_order": {"agree": 3, "disagree": 0}, "mean_difference": 0.323, "mean_absolute_difference_as_percent_of_the_mean_size": 26.5, "mean_absolute_difference_in_changes_between_members_as_percent_of_their_mean_size": 13.6}, "CCSD(T) against ωB97M-V": {"on_each_member's_sign": {"agree": 3, "disagree": 0}, "on_each_pair's_order": {"agree": 3, "disagree": 0}, "mean_difference": 0.107, "mean_absolute_difference_as_percent_of_the_mean_size": 8.7, "mean_absolute_difference_in_changes_between_members_as_percent_of_their_mean_size": 6.0}}}]}